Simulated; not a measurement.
{"formula": "TiVCrFe", "space_group": "P4mm", "property": "magnetic ordering temperature, exchange couplings and magnons", "method": {"name": "r²SCAN linear response, with a classical Monte Carlo", "program": "The DFT code and UppASD 6.0.2"}, "notes": ["The spins are turned slightly, with all the electrons free to relax, and the energy is mapped on E = −Σ J e·e over pairs of unit vectors, so a positive J favours parallel spins.", "The Curie–Weiss temperature is much rougher than an ordering temperature, and can have the wrong sign where couplings compete.", "A coupling's neighbours are the number of such pairs that an atom of its first site has, on average.", "The remaining notes are on the crystal's structure and ground state.", "r²SCAN puts the magnetic metals Cr, Fe and Co too low in energy beside many of their compounds, so one that has been made can seem unstable, most of all where that element is among its competing phases.", "r²SCAN can give a metal moments that are too large, or that the real one lacks, and can choose the wrong order."], "caution": "Some of these results are doubtful; see the notes after them.", "structure": {"cell": {"a": 2.979, "c": 5.974}, "sites": [["Ti", "1a", 0, 0, 0], ["V", "1a", 0, 0, 0.4966], ["Cr", "1b", 0.5, 0.5, 0.7372], ["Fe", "1b", 0.5, 0.5, 0.2605]], "relaxed_in": "r²SCAN", "starting_structure": "a calculated one from the Alexandria database"}, "values": {"curie_temperature_K": 1330, "mean_field_temperature_K": 1930, "curie_weiss_temperature_K": -2380, "model_keeps_the_order": true, "magnon_bandwidth_meV": 990, "spin_wave_stiffness_meV_Å2": 2530, "exchange_stiffness_pJ_per_m": 22, "mean_spins_with_what_they_induce_μB": {"V": 1.4, "Cr": 1.42, "Fe": 1.14}, "chief_couplings": [{"pair": "V–Fe", "distance_Å": 2.54, "neighbours": 4, "spins": "opposed", "J_meV": -88.5}, {"pair": "V–Fe", "distance_Å": 4.92, "neighbours": 8, "spins": "opposed", "J_meV": -9.3}, {"pair": "V–Cr", "distance_Å": 2.55, "neighbours": 4, "spins": "opposed", "J_meV": -94.4}, {"pair": "Cr–Fe", "distance_Å": 2.85, "neighbours": 1, "spins": "parallel", "J_meV": -4.4}, {"pair": "Cr–Fe", "distance_Å": 4.12, "neighbours": 4, "spins": "parallel", "J_meV": -13.9}, {"pair": "Cr–Fe", "distance_Å": 4.32, "neighbours": 4, "spins": "parallel", "J_meV": 4.1}, {"pair": "V–V", "distance_Å": 2.98, "neighbours": 4, "spins": "parallel", "J_meV": -46.4}, {"pair": "Cr–Cr", "distance_Å": 2.98, "neighbours": 4, "spins": "parallel", "J_meV": 20.8}, {"pair": "Fe–Fe", "distance_Å": 2.98, "neighbours": 4, "spins": "parallel", "J_meV": 21.8}, {"pair": "Fe–Fe", "distance_Å": 4.21, "neighbours": 4, "spins": "parallel", "J_meV": -9.0}]}, "ground_state": {"method": "r²SCAN", "program": "dft", "energy_above_hull_meV_per_atom": 56, "magnetic_order": "ferrimagnetic"}, "notes_on_the_results": {"notes": ["In this calculation it is a metal. The moment on Ti (0.79 μB) counts as induced, and not as a spin. Induced moments are by Hirshfeld's partitioning.", "All of one atom's couplings add up to: V +601, Cr +405, Fe +465 meV. In such a sum each counts as positive where it favours this order. The model fades them out between 12 and 24 Å, and each sum is of the faded ones, though the chief couplings are given whole. In the model, parallel spins lie 547 meV per spin above this order, with the structure held.", "In the model this order is stable against every small turn, so no spiral, canting or other order lies lower.", "Pairs with the small moments of Fe carry 54% of the couplings. Such moments change their size as they turn, which the model leaves out, so the temperatures are rough. In a ferrimagnet the Curie–Weiss temperature describes only the susceptibility far above the transition, and says little about the transition itself.", "The magnons are from linear spin-wave theory without anisotropy. Their stiffness is the geometric mean of three principal values that run from 1200 to 3700 meV Å². The higher magnons would be broadened by the electrons' spin flips.", "The response is on a k-mesh of 1,728 points, with a smearing of 0.1 eV.", "A metal's distant couplings converge slowly. In our test on 142 metals of up to 16 atoms, by the force theorem, a k-mesh 1.5 times as fine, with the couplings faded out by 36 Å, changed the mean-field temperature by a median 1%. It changed those stiffnesses and magnon speeds that we would give as values by a median 3%, and one in ten by over 14%, and it reversed the order's stability against small turns in 9 of the metals."]}, "run_times": {"this_property": ["r²SCAN single point (4 atoms, 294 k-points, spin-polarised, light settings): 12 s on 4 vCPUs (Intel Xeon).", "r²SCAN single point with exchange couplings (4 atoms, 1,728 k-points, spin-polarised): 15 min on 4 vCPUs (Intel Xeon).", "UppASD, classical Heisenberg Monte Carlo temperature scan with the model's ground state and spin waves (3 spins and 4,894 couplings per cell, supercells of some thousands of spins): 10 min on 4 vCPUs (AMD EPYC).", "Together these used 1.7 vCPU-hours."]}}